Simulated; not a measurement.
{"formula": "Sc2HfCo", "space_group": "Cmcm", "property": "magnetocrystalline anisotropy and orbital moments", "method": {"name": "r²SCAN with spin–orbit coupling, in the projected form, by second variation, summed by tetrahedra", "program": "dft", "known_error": "On 20 ferromagnetic metals in our tests, given their measured structures and orders, it had the measured easy direction for 16 and the anisotropy constant within a factor of two for 10, but another order can reverse its sign. r²SCAN has no unique form for spins that can tilt. On 60 random magnets with small cells, in the DFT code but with smearing, older PAW data and coarser k-meshes, the spin–orbit part in its multicollinear form, which we trust less, differed from the projected form's by a median of 21%, and had the other sign for 6. In the projected form, second variation came within 10% of self-consistent runs for 56 of the 58 of those that had both."}, "notes": ["With so heavy an element, second variation can be a third off a self-consistent result.", "The anisotropy is for 0 K, and includes the dipolar energy. We haven't tested the orbital moments against measurements.", "The remaining notes are on the crystal's structure and ground state.", "r²SCAN puts the magnetic metals Cr, Fe and Co too low in energy beside many of their compounds, so one that has been made can seem unstable, most of all where that element is among its competing phases."], "caution": "The crystal's structure or ground state is in some doubt; see the notes after the results.", "structure": {"cell": {"a": 3.265, "b": 10.971, "c": 8.86}, "sites": [["Sc", "8f", 0, 0.1367, 0.0693], ["Hf", "4c", 0, 0.4269, 0.25], ["Co", "4c", 0, 0.7544, 0.25]], "relaxed_in": "r²SCAN", "starting_structure": "a calculated one from the Alexandria database"}, "values": {"anisotropy_constant_MJ_per_m3": 0.23, "anisotropy_energy_meV_per_magnetic_atom": 0.11, "easy_axis": "a", "hard_axis": "b", "direction_is_clear_of_the_k_point_error": true, "orbital_moments_μB": {"spins along a": {"Sc": -0.004, "Hf": -0.004, "Co": 0.018}, "spins along c": {"Sc": -0.004, "Hf": -0.008, "Co": 0.041}}}, "ground_state": {"method": "r²SCAN", "program": "dft", "energy_above_hull_meV_per_atom": 90, "magnetic_order": "antiferromagnetic", "kind_of_order_is_decided_in_this_method": false}, "notes_on_the_results": {"notes": ["In the calculated order, spins are parallel out to 4.72 Å, and opposed in all of the Co–Co pairs at 5.72 Å and in none at 6.53 Å. The real crystal's pattern can be another.", "Spin–orbit coupling is added to the collinear state by second variation. In r²SCAN the spin moments within atomic spheres are Sc ±0.09, Hf ±0.03, Co ±0.59 μB.", "The easiest direction is a. Spins along c cost 0.114 meV per magnetic atom more, and along b, the hardest, 0.157. The barrier between the first two is K = 0.231 MJ/m³, to within about 0.037 from the k-points and how they are summed.", "In meV per magnetic atom, the energy along c less that along a is made of +0.126 from spin–orbit coupling in second variation with smearing, −0.012 from removing the smearing and +0.001 from the dipolar fields between the atoms (without a sample's shape). Half the change in each element's spin–orbit energy is Sc −0.001, Hf +0.139, Co −0.014. That splits what two elements cause together equally between them, and would add up to the first part if second order were exact.", "Orbital moments are means over a site's atoms, projected on orthogonalised (Löwdin) atomic orbitals, in second variation, and positive where parallel to the atom's spin.", "The dipolar part is summed over the spin density of the run without spin–orbit coupling. It leaves out each atom's field on itself, taking an atom to be all the points that lie nearest to it.", "In its projected form, r²SCAN sees the spin density only along the direction that is being tested, so a tilt of the spins away from that direction has no exchange field.", "The finest k-mesh has 1,296 points. The directions' energies are summed on it by tetrahedra, which have no smearing but converge more slowly with the k-mesh. The density, the spin and orbital moments and the elements' shares have a Gaussian smearing of 0.1 eV. The PAW data and the cutoff, of 561 eV, are the defaults of the DFT code.", "The remaining notes are on the crystal's structure and ground state.", "The magnetic order is undecided, since the lowest states are too close to rank with confidence. DFT often gives a metal weak moments that the real one lacks, so this one's may not be real."]}, "run_times": {"this_property": ["r²SCAN single point (16 atoms, 162 k-points, spin-polarised): 45 s on 8 vCPUs (Intel Xeon).", "NumPy and SciPy, dipolar sum over the spin density: 5 s on 8 vCPUs (Intel Xeon).", "r²SCAN single point with force-theorem magnetic anisotropy, continued from the converged state (16 atoms, 162 k-points, 1,296-point k-mesh for the non-self-consistent bands, spin-polarised): 5.8 min on 8 vCPUs (Intel Xeon).", "Together these used 53 vCPU-minutes."]}}